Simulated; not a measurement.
{"formula": "SmIrIn", "space_group": "P-62m", "property": "optical response and colour of a metal", "method": {"name": "r²SCAN", "program": "our DFT code", "known_error": "In our tests on 21 metals, its reflectance near 633 nm missed the measured one by 4 percentage points in the median, but by 19 to 28 in copper, TiN and AuAl₂, and in an earlier test by 38 in VN."}, "notes": ["The spectrum is that of independent particles, without local fields or spin–orbit coupling. The free electrons' damping isn't calculated, but taken as 0.1 eV. The transitions between bands are smeared by 0.1 eV, and their lifetimes, which would smooth peaks and dips, are left out.", "A reflectance is a flat surface's at normal incidence, and the colour is that of its mirror reflection in daylight. They and ε are means over polarisations. The film is free-standing and has that mean ε, and the sunlight is AM1.5G. The sphere is far smaller than the wavelength, and a value for a range is a mean over photon energy. The dip is the lowest clear local minimum from 390 to 750 nm, and its place is only rough.", "The 4f electrons of Sm are held in the core, so every transition from or to them is missing.", "The lowest plasmon is taken as the first energy at which ε₁ rises through zero with an ε₂ under 2, or under 5 if that zero is sharp. The strongest peak of energy loss can lie far higher. Over 8 eV ε₁ often grazes zero, so the plasmon can be many eV wide, and another zero could have counted. Its energy hasn't been tested against measurement.", "The remaining notes are on the crystal's structure and ground state.", "Sm is calculated as trivalent, with its 4f electrons held in the core, so their moment and levels are left out. Its PAW file is pslibrary's, regenerated with an added f projector that was set by agreement with VASP.", "The ground state's values with spin–orbit coupling are our DFT code's without it, plus the changes that VASP finds in r²SCAN, since our DFT code can't add it with our PAW files that hold 4f electrons in the core."], "values": {"unscreened_plasma_energy_of_free_electrons_eV": 3.23, "least_unscreened_plasma_energy_over_polarisations_eV": 2.64, "polarisation_of_plasmon_and_onset": "along c", "lowest_plasmon_eV": 13.65, "interband_onset_eV": null, "reflectance_percent": {"450 nm": 53, "550 nm": 47, "633 nm": 48, "650 nm": 50}, "permittivity_at_633_nm": {"ε1": 0.92, "ε2": 15}, "dip_in_reflectance": {"wavelength_nm": 580, "reflectance_percent": 47}, "interband_ε2": {"0.5 eV": 72, "0.75 eV": 64, "1 eV": 38, "1.25 eV": 26, "1.5 eV": 23, "2 eV": 15, "3 eV": 18, "5 eV": 8.2}, "colour_CIELAB": {"L*": 75, "a*": 2, "b*": -6, "C*": 6}, "sunlight_absorbed_by_an_opaque_piece_percent": 42, "daylight_through_a_10_nm_film_percent": 27, "width_of_hyperbolic_range_eV": 0.0, "absorption_of_a_small_sphere_in_water_um2_per_um3": {"400 to 700 nm": 14, "700 to 1350 nm": 5.6}, "mean_interband_ε2_from_800_to_2500_nm": 43}, "structure": {"cell": {"a": 7.523, "c": 4.022}, "sites": [["Sm", "3f", 0.4089, 0, 0], ["Ir", "1a", 0, 0, 0], ["Ir", "2d", "1/3", "2/3", 0.5], ["In", "3g", 0.7474, 0, 0.5]], "relaxed_in": "r²SCAN", "starting_structure": "a calculated one from the Materials Project"}, "ground_state": {"method": "r²SCAN", "program": "our DFT code", "energy_above_hull_meV_per_atom": 0, "magnetic_order_without_4f_moments": "none"}, "notes_on_the_results": {"notes": ["The free electrons' plasma energy is 3.23 eV (2.6 across c and 4.2 along c). The plasmon is given for light polarised along c, where the crystal conducts best. That polarisation's ε₁ first rises through zero at 1.21 eV, but with an ε₂ of 16 that is too damped to count as a plasmon. The lowest zero that is sharp, or has little loss, is the plasmon at 13.65 eV.", "Up to 8 eV, the mean ε₂ of the transitions between bands has local peaks of 20 at 2.6 eV and 11 at 4.4 eV. For light polarised along c, the ε₂ of the transitions between bands is already over 1 at 0.3 eV, the lowest energy that is looked at, so no onset is given. A clear window, in which it stays under 1 just above the plasmon, is looked for only where the plasmon lies under 5 eV.", "At 633 nm, by axis, ε is −0.12 + 13i across c and 3.0 + 19i along c. Depending on the polarisation, it reflects 47% across c and 50% along c, a contrast of 3 points.", "Between 0.5 and 5 eV, a small sphere of it in water absorbs with its most prominent peak at 3.64 eV, where its cross-section for each volume is 45 μm² per μm³ and ε is −1.2 + 7.2i for the polarisation that absorbs most. By 5 eV that cross-section has risen further, to 65. The sphere's plasmon needs ε₁ near −3.5 and a small ε₂.", "From 1.21 eV to 1.96 eV, ε₁ is negative for one polarisation and positive for another, and that is the widest of several such stretches. But to count as hyperbolic it has to be larger in size than ε₂ in both, and no such range is 0.05 eV wide. Within that stretch it comes nearest at 1.32 eV, where ε is −8.6 + 30i across c and 4.1 + 20i along c."]}, "run_times": {"this_property": ["Our DFT code, r²SCAN single point with independent-particle optics (9 atoms, 396 k-points, 86 empty bands): 23 min on 4 vCPUs (AMD EPYC)."]}}